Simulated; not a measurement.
{"formula": "Pu2Rh3As", "space_group": "R-3m", "property": "magnetic ground state among collinear orders", "method": {"name": "r²SCAN", "program": "dft", "known_error": "On compounds of Ce, Yb and the actinides in our tests, it told rightly whether a magnet has a net moment or is an antiferromagnet in 29 of 41, and gave moments to 30 of 43 that have no magnetic order."}, "notes": ["The moments are spins alone, and a site's is that within a sphere whose radius is about 0.4 of its atom's shortest bond.", "The values with spin–orbit coupling rest on a further run, with no atom moved and the spins started along c. All the others leave it out. A small change in an actinide's spin doesn't show that the coupling matters little.", "A partly filled 5f shell has several states in r²SCAN, and a calculation can end in one that is up to 0.1 eV per atom above the lowest, with another gap and another ranking of the magnetic orders. In our tests, r²SCAN's volumes for metals with moments on plutonium ran from 6% too small to 10% too large.", "The moments on plutonium are the spins alone, without the orbital moment, which opposes the spin and is usually as large or larger. The real moments on plutonium, and their order, may be quite different, and in many such metals they vanish. With five 5f electrons plutonium's real moment is about 1 μB at most, and with six it is zero, so a larger spin here doesn't mean a larger real moment.", "DFT can miss strong correlation in the 5f bands of plutonium, so the real states at the Fermi level may be quite different.", "r²SCAN can give a metal moments that are too large, or that the real one lacks, and can choose the wrong order."], "caution": "Some of these results are doubtful; see the notes after them.", "values": {"magnetic_order": "antiferromagnetic", "kind_of_order_is_decided_in_this_method": true, "net_moment_μB_per_formula_unit": 0.0, "site_moments_μB": {"Pu": [4.58, -4.58], "Rh": [0.08, -0.08, 0.0]}, "with_spin_orbit": {"sizes_of_spin_moments_μB": {"Pu": 4.31}}, "without_it_on_the_same_k_points": {"sizes_of_spin_moments_μB": {"Pu": 4.58}}, "list_of_orders": [{"order": "the ground state's order (spins opposed in all of the Pu–Pu pairs at 2.85 Å and 1/3 at 3.40 Å)", "energy_meV_per_magnetic_atom": -9.5}, {"order": "parallel spins", "energy_meV_per_magnetic_atom": 0}, {"order": "spins opposed in all of the Pu–Pu pairs at 2.85 Å and 2/3 at 3.40 Å", "energy_meV_per_magnetic_atom": 29}, {"order": "spins opposed in none of the Pu–Pu pairs at 2.85 Å and 2/3 at 3.40 Å", "energy_meV_per_magnetic_atom": 37}]}, "structure": {"cell": {"a": 5.597, "c": 11.702}, "sites": [["Pu", "6c", 0, 0, 0.3803], ["Rh", "9d", 0.5, 0, 0.5], ["As", "3a", 0, 0, 0]], "relaxed_in": "r²SCAN", "starting_structure": "a calculated one from the Alexandria database"}, "ground_state": {"method": "r²SCAN", "program": "dft", "energy_above_hull_meV_per_atom": 15}, "notes_on_the_results": {"notes": ["By their coarse meshes of k-points, the list's energies can be several meV off.", "Spins are opposed in all of the Pu–Pu pairs at 2.80 Å and in 1/3 at 3.41 Å. The spins form (012) layers 1.8 to 1.9 Å apart, two up and two down.", "This is the lowest state found from nine collinear starts. The list's distances and energies, per Pu, are from rougher runs with fewer k-points, on the structure relaxed from parallel spins. With the two compared states relaxed and with the full k-points, this state lies 19.8 meV per Pu below parallel spins. The list leaves out further states, from +65 up.", "In its magnetic order, a distortion strains the crystal by up to 0.6% and shifts atoms by up to 0.02 Å, which is averaged out in the structure that is given."]}}